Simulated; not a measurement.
{"material": "amorphous Ti₃₀Nb₂₆Ta₂₄Bi₂₀ oxide", "nominal_atomic_percent": {"Bi": 6.35, "Nb": 8.25, "O": 68.25, "Ta": 7.62, "Ti": 9.52}, "how_its_cells_were_made": "The learned potential PET-MAD-S 1.6 cooled 6 melts of about 99 atoms (starting temperature 3600 to 4400 K) at 78 to 98 K/ps, with its pressure corrected to DFT's, to 45% of their starting temperature, and then to 300 K in a few ps. VASP, in r²SCAN+rVV10 without spin, then relaxed each glass's atoms and volume at 0 K. Springs kept the hot anions from pairing. So fast a quench leaves more disorder than a real glass has, and the composition may really crystallise or unmix.", "cell": "Number 1 of 6. One cell's values scatter about the glass's.", "atoms_in_the_cell": {"Bi": 6, "Nb": 8, "O": 69, "Ta": 8, "Ti": 10}, "structure": {"method": "A learned potential's quench, last relaxed in r²SCAN+rVV10 by our DFT code.", "cubic_cell_side_angstrom": 11.052, "positions_angstrom": {"Bi": [[2.13, 3.69, 10.83], [2.48, 7.84, 1.2], [8.18, 4.85, 7.32], [1.79, 8.66, 8.47], [6.07, 9.55, 0.72], [10.65, 2.14, 8.43]], "Nb": [[6.92, 1.25, 9.48], [9.78, 9.83, 10.25], [4.46, 3.41, 7.52], [4.89, 6.58, 10.33], [8.88, 2.99, 0.77], [2.07, 5.92, 5.18], [0.24, 10.63, 2.47], [11.0, 5.35, 2.55]], "O": [[5.33, 6.88, 5.79], [3.11, 4.91, 6.43], [9.42, 2.68, 10.1], [3.21, 6.16, 0.04], [10.44, 3.94, 1.32], [7.57, 4.28, 1.24], [10.85, 10.67, 0.61], [5.7, 10.85, 10.0], [6.39, 9.24, 5.63], [1.63, 6.58, 8.72], [5.36, 5.51, 2.01], [4.39, 8.38, 0.15], [7.29, 7.11, 3.96], [4.81, 10.95, 2.07], [8.82, 6.87, 6.51], [0.67, 5.37, 6.39], [4.61, 2.53, 5.75], [6.59, 0.76, 4.7], [8.93, 1.38, 1.68], [1.69, 4.71, 3.63], [5.23, 8.38, 3.12], [4.13, 10.6, 4.88], [2.22, 0.18, 1.35], [5.26, 2.64, 2.66], [5.48, 4.77, 10.5], [0.24, 6.7, 4.27], [3.22, 0.97, 7.39], [8.65, 5.75, 9.38], [0.11, 8.69, 6.93], [1.44, 8.8, 10.67], [3.05, 1.53, 3.75], [7.18, 10.36, 2.84], [6.23, 0.21, 7.53], [8.14, 1.73, 8.11], [8.69, 4.94, 5.01], [2.1, 2.79, 1.95], [5.22, 2.08, 8.72], [9.64, 10.4, 3.13], [7.2, 8.03, 8.12], [9.15, 1.15, 5.03], [9.71, 8.58, 4.97], [9.05, 8.41, 0.15], [8.33, 10.94, 10.06], [6.89, 2.28, 11.01], [9.82, 3.34, 6.77], [4.31, 9.46, 7.55], [1.65, 2.33, 5.59], [1.34, 1.76, 10.24], [10.61, 3.55, 3.88], [1.43, 10.46, 5.5], [3.12, 10.72, 9.69], [2.15, 7.76, 5.69], [1.04, 9.14, 3.22], [4.67, 7.04, 8.55], [0.88, 6.26, 1.34], [6.63, 7.35, 10.73], [0.28, 10.5, 9.2], [5.93, 4.69, 4.45], [7.35, 2.81, 5.99], [9.4, 6.24, 2.65], [4.09, 2.6, 0.41], [7.85, 2.69, 3.52], [5.76, 4.57, 7.59], [9.59, 8.49, 8.83], [3.55, 6.39, 3.9], [0.49, 3.99, 8.92], [8.71, 10.38, 6.88], [3.09, 3.92, 8.77], [0.4, 1.2, 3.33]], "Ta": [[1.37, 2.77, 3.75], [9.0, 6.77, 4.5], [6.07, 2.85, 4.47], [5.62, 8.11, 7.11], [3.7, 1.44, 1.89], [2.76, 0.68, 5.58], [5.39, 6.43, 3.72], [5.71, 9.98, 4.06]], "Ti": [[5.79, 3.93, 1.04], [8.29, 0.72, 3.37], [9.18, 3.06, 5.01], [9.3, 8.69, 6.93], [1.58, 0.01, 10.59], [7.61, 0.77, 6.51], [1.62, 5.02, 7.91], [8.22, 7.38, 9.73], [4.44, 0.02, 8.45], [0.65, 8.65, 5.09]]}}, "density": {"method": "The volume that VASP's r²SCAN+rVV10 gave after the learned potential's quench.", "known_error": "It was 4% from the measured density (root mean square) in 45 oxide glasses and dense films.", "g_per_cm3": 6.18}, "thermal_conductivity": {"method": "Calculated by the harmonic theory of Allen and Feldman, in r²SCAN+rVV10 without spin, by our plane-wave PAW DFT code. That relaxed the cell's atoms again at its volume, to 0.003 eV/Å, and found its force constants by perturbation theory, at 500 eV and Γ. They were interpolated to 4×4×4 wavevectors, with the long-ranged forces of the Born charges. A mode's diffusivity sums its couplings to the others by the heat flux, and we gave that sum's delta function a Gaussian's standard deviation of 1.1 meV, which is four spacings of the lower half of the modes. The modes have Bose–Einstein statistics, and the structure is frozen at every temperature. Anharmonicity, the long free paths of sound waves, any electrons' heat and a film's interfaces are left out.", "known_error": "It usually reads low, and it failed its check on films. For about 55 bulk oxide glasses at room temperature, it gave a median 0.8 of the measured value, and 0.65 to 1.1 for eight in ten. About a quarter of those were measured as diffusivities, which we multiplied by our own heat capacities. For 19 oxide and nitride films the median was 0.8 too, but that range was 0.5 to 1.6, and it predicted the changes between one laboratory's films no better than assuming none. In–Zn and In–Ga–Zn oxides read 0.45 to 0.75, and no oxide of Hf or Zr could be checked. Other temperatures are nearly unchecked, and the cold values can be much lower still, as Si₃N₄'s was at 100 K.", "cautions": ["Some of these results are doubtful; see the notes after them."], "at_300_k_w_per_m_k": 0.764, "along_x_y_and_z_at_300_k_w_per_m_k": [0.775, 0.774, 0.743], "by_temperature_w_per_m_k": {"100 K": 0.385, "150 K": 0.53, "200 K": 0.634, "250 K": 0.71, "300 K": 0.764, "400 K": 0.833, "500 K": 0.873, "600 K": 0.897}, "notes_on_the_results": {"cautions": ["In this cell, some interpolated modes away from Γ are imaginary, and are left out."]}}, "dielectric_response": {"method": "Perturbation theory in r²SCAN+rVV10 by our DFT code, on a shifted 2×2×2 mesh, with the ions' part from the harmonic modes at Γ. One soft mode can dominate that part in a cell.", "known_error": "These weren't themselves checked against measurements. In 356 oxide cells both constants were a median 2% above those of a method in VASP, whose static constant erred by about 25% against measured oxides. That one was 1.6 to 1.8 times too high for five of nine films with much La or Zr, and only 0.4 to 0.6 of the four highest measured constants, those of Nb₂O₅, SrTa₂O₆, LaLuO₃ and a bismuth borate.", "electronic_dielectric_constant": 5.02, "static_dielectric_constant": 30.7, "mean_born_charges_e": {"Bi": 4.67, "Nb": 6.05, "O": -2.61, "Ta": 6.46, "Ti": 5.19}}, "run_times": ["r²SCAN+rVV10 relaxation, perturbation theory with a field and Allen–Feldman sums in our DFT code (101 atoms): 731 s on 16 vCPUs (AMD EPYC)."]}